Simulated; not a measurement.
{"formula": "BaCa2ZnSe4", "space_group": "Cmcm", "property": "refractive index and optical absorption", "method": {"name": "r²SCAN+rVV10 by independent particles, moved to HSE06's gap, without excitons, local fields, phonons or spin–orbit coupling", "program": "dft", "known_error": "In our tests on 54 crystals with direct gaps over 1.2 eV, it missed the refractive index measured below the gap by 3% on average, while Abbe numbers were about a quarter too high, and absorption near the edge was often only half the measured."}, "notes": ["The onsets share the error of HSE06's gap. In our tests on 150 semiconductors to which it gave 1 to 4 eV, HSE06 missed the measured gap by 0.3 eV on average, and was up to about 1 eV too narrow in ionic ones.", "Coordinates of k are in the reciprocal axes of the conventional cell.", "The remaining notes are on the crystal's structure and ground state.", "The gap in r²SCAN+rVV10 is typically 20 to 30% too narrow, by our tests."], "caution": "Some of these results are doubtful; see the notes after them.", "values": {"refractive_index_at_long_wavelengths": 2.32, "electronic_permittivity": 5.36, "refractive_index_at_589_nm": 2.44, "refractive_index_at_589_nm_by_polarisation": {"along a": 2.46, "along b": 2.44, "along c": 2.42}, "birefringence_at_long_wavelengths": 0.034, "birefringence_at_589_nm": 0.037, "abbe_number": 14, "onset_of_direct_absorption_at_1_per_μm_eV": 3.14, "onset_above_band_gap_eV": 0.56, "onset_of_direct_absorption_at_10_per_μm_eV": 3.94, "direct_absorption_at_589_nm_per_μm": 0, "efficiency_of_an_ideal_solar_cell_0.5_μm_thick_by_direct_absorption_percent": 2.9}, "structure": {"cell": {"a": 4.196, "b": 14.193, "c": 14.485}, "sites": [["Ba", "4c", 0, 0.1139, 0.25], ["Ca", "8f", 0, 0.3706, 0.0529], ["Zn", "4c", 0, 0.8395, 0.25], ["Se", "4a", 0, 0, 0], ["Se", "4c", 0, 0.4365, 0.25], ["Se", "8f", 0, 0.265, 0.6184]], "relaxed_in": "r²SCAN+rVV10", "starting_structure": "a calculated one from the Alexandria database"}, "ground_state": {"method": "r²SCAN+rVV10", "program": "dft", "energy_above_hull_meV_per_atom": 35, "magnetic_order": "none"}, "notes_on_the_results": {"notes": ["Every transition is moved up by 0.50 eV, which makes the least direct gap 2.93 eV, as in HSE06. The band gap in HSE06 is 2.58 eV, and without phonons nothing is absorbed between the two.", "The transition across r²SCAN+rVV10's least direct gap, at a point near k = (0, 0.78, 0), is weak: its Kane energy 2|p|²/m is 0.16 eV, as a mean over polarisations (0.00 along a, 0.00 along b and 0.48 along c). The first transition at that point whose mean Kane energy is 1 eV or more lies 1.08 eV higher.", "Some polarisation reaches 1 per μm at 3.04 eV, and at 3.23 eV all of them do, a spread of 0.19 eV. By axis, it is first reached at 3.23 eV along a, 3.22 eV along b and 3.04 eV along c.", "Up to 10 eV, the mean ε₂, smoothed by 0.1 eV, has a peak of 10 at 5.7 eV.", "Sunlight (AM1.5G) offers 5.2 mA/cm² above the band gap of 2.58 eV, of which a film 500 nm thick on a mirror, with no reflection at its front, absorbs 1.4 by direct transitions. With only the radiative loss of a perfect absorber with that gap, a film's efficiency would be 2.9%. With so indirect a gap a real film also absorbs with a phonon's help, as silicon does, and could be far more efficient.", "Spin–orbit coupling, which is left out, narrows the band gap by 0.09 eV, and may move the onsets by as much."]}, "run_times": {"this_property": ["HSE06 single point with band energies (16 atoms, 24 k-points, bands at 3 k-points): 27 s on 16 vCPUs (AMD EPYC).", "r²SCAN+rVV10 single point with independent-particle optics (16 atoms, 48 k-points, 24-point k-mesh for the optics, 214 bands, k·p interpolation between the k-points): 2.7 min on 4 vCPUs (AMD EPYC).", "r²SCAN+rVV10 single point with independent-particle optics (16 atoms, 48 k-points, 1 k-point for the optics, 59 empty bands): 61 s on 4 vCPUs (AMD EPYC).", "Together these used 22 vCPU-minutes."]}}